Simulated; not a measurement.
{"formula": "MgRh4Zn5", "space_group": "C2/m", "property": "orbital make-up of the electronic states", "method": {"name": "r²SCAN, with Löwdin's projections of the states", "program": "our DFT code", "known_error": "In our tests on 61 crystals, our DFT code and VASP agreed within 0.05 eV on a centre and 1 point on a share nine times in ten, but another choice of orbitals often changes a share by 10 to 60% of itself, and typically moves a centre by 0.1 eV, or by 0.3 for an early metal's d and 0.7 for a metal's p."}, "notes": ["Our DFT code projects the states on free atoms' orbitals, made orthogonal by Löwdin's method, and our own script averages over energy, so counts and shares are approximate.", "A shell's centre is the mean energy of the middle 80% of its filled states, over all its element's atoms, and its marks are the means around their 10% and 90% points. Its count includes its share of the bonds, so a formally empty shell has one too.", "In our tests against measurement (in arXiv:1505.05245 and arXiv:2007.11150), r²SCAN put the d states of Zn and Cd 1.6 to 3.2 eV too high.", "Energies are from the Fermi level, and states are counted down to −12 eV, or −17 for Zn 3d. A shell may have gaps between its marks, so its centre is a mean and needn't be a level. Weight in a distant band can pull a mark far out, and the centre too.", "Densities of states are of both spins, and are converged to about 5%, except beside narrow peaks and in dips. Those at the Fermi level are averaged over about 0.1 eV, so beside a steep edge they take in its tail."], "caution": "Some of these results are doubtful; see the notes after them.", "values": {"filled_shells": {"Rh 4d": {"electrons_per_atom": 8.8, "centre_eV": -2.15, "lower_mark_eV": -4.6, "upper_mark_eV": -0.8}, "Zn 3d": {"electrons_per_atom": 10.0, "centre_eV": -7.16, "lower_mark_eV": -7.8, "upper_mark_eV": -6.5}}, "states_at_the_fermi_level_per_eV_per_atom": 0.19, "mean_states_per_eV_per_atom_in_ranges_from_the_fermi_level": {"−1.5 to 0 eV": 0.94, "−0.3 to 0 eV": 0.27, "0 to 0.3 eV": 0.16, "0 to 1.5 eV": 0.31}, "shares_at_the_fermi_level_percent": {"Rh 4d": 53, "Zn 3d": 2, "the rest": 44}, "states_at_the_fermi_level_per_eV_per_atom_of_its_element": {"Rh 4d": 0.25, "Zn 3d": 0.009}}, "structure": {"cell": {"a": 12.888, "b": 4.236, "c": 5.217, "beta": 106.73}, "sites": [["Mg", "2a", 0, 0, 0], ["Rh", "4i", 0.2024, 0, 0.3061], ["Rh", "4i", 0.4038, 0, 0.1356], ["Zn", "2c", 0, 0, 0.5], ["Zn", "4i", 0.2054, 0, 0.8109], ["Zn", "4i", 0.3953, 0, 0.6255]], "relaxed_in": "r²SCAN", "starting_structure": "a calculated one from the Alexandria database"}, "ground_state": {"method": "r²SCAN", "program": "our DFT code", "energy_above_hull_meV_per_atom": 18, "magnetic_order": "none"}, "notes_on_the_results": {"notes": ["Within 1.5 eV of the Fermi level the density of states, per eV and atom and averaged over about 0.1 eV, is highest (1.57) at −1.15 eV. Within 1.5 eV of the Fermi level it is lowest (0.15) at +0.30 eV.", "The rest of the states lies in shells that aren't named, such as most elements' outer s, or in no orbital, as between the atoms. At the Fermi level it is so large that the named shells are a poor description. Most metals' empty p shells aren't projected on, so their neighbours' counts and shares take in part of that weight."]}, "run_times": {"this_property": ["Our DFT code, r²SCAN single point with density of states (10 atoms, 567 k-points, 3,328-point k-mesh for the density of states): 53 s on 16 vCPUs (AMD EPYC)."]}}